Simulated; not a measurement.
{"formula": "Sr2(O2)Br3", "space_group": "C2/m", "property": "altermagnetism and spin splitting", "method": {"name": "r²SCAN+rVV10", "program": "dft", "known_error": "Its classing of a given order agreed with a second analysis for all 137 antiferromagnets in our tests, so it is as sure as the calculated order and structure."}, "notes": ["The remaining notes are on the crystal's structure and ground state.", "Where the moments lie on non-metals, the gap in r²SCAN+rVV10 can be far narrower than a hybrid functional's.", "r²SCAN+rVV10 can choose the wrong magnetic order, or give one to a crystal that really has none."], "values": {"is_altermagnet": false, "largest_spin_moment_within_a_sphere_μB": 0.32}, "structure": {"cell": {"a": 13.707, "b": 4.519, "c": 5.993, "beta": 89.69}, "sites": [["Sr", "4i", 0.3709, 0, 0.737], ["O", "4g", 0, 0.3517, 0], ["Br", "2c", 0, 0, 0.5], ["Br", "4i", 0.281, 0, 0.2449]], "relaxed_in": "r²SCAN+rVV10", "starting_structure": "a calculated one from the Alexandria database"}, "ground_state": {"method": "r²SCAN+rVV10", "program": "dft", "energy_above_hull_meV_per_atom": 55, "magnetic_order": "antiferromagnetic"}, "notes_on_the_results": {"notes": ["In the calculated order, spins are parallel out to 5.86 Å, and opposed in all of the O–O pairs at 5.99 Å and in all at 6.14 Å. The real crystal's pattern can be another.", "It isn't an altermagnet, since a translation takes one spin's atoms to the other's, which makes the two spins' bands the same at every k-point. None of the orders that were searched is one."]}}